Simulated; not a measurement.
{"formula": "CaMnGa4", "space_group": "Pmma", "property": "Bader charges", "method": {"name": "r²SCAN, with Bader's analysis of the density", "program": "our DFT code", "known_error": "In our tests on over 100 crystals, our DFT code's and VASP's mean charges of an element differed by 0.01 e in the median, and by about 0.3 e at most, in perchlorates, where our DFT code's match a calculation with all the electrons."}, "notes": ["Sites are numbered by element in the order of the structure's list, and are given only where an element's atoms differ by 0.05 e or more.", "A Bader charge is not an oxidation state: in a salt it's usually smaller, and in an alloy it also counts how the atoms share the space.", "Our own script averages the atoms' charges, and gives any maximum of the density on a bond between two like atoms of a non-metal or metalloid to those atoms.", "Electrons between the atoms, as in an electride, count as an atom's unless the density has a maximum there.", "The remaining notes are on the crystal's structure and ground state.", "r²SCAN can give a metal moments that are too large, or that the real one lacks, and can choose the wrong order."], "structure": {"cell": {"a": 7.8, "b": 3.995, "c": 6.997}, "sites": [["Ca", "2e", 0.25, 0, 0.3738], ["Mn", "2e", 0.25, 0, 0.8016], ["Ga", "2a", 0, 0, 0], ["Ga", "2f", 0.25, 0.5, 0.0479], ["Ga", "4j", 0.063, 0.5, 0.6864]], "relaxed_in": "r²SCAN", "starting_structure": "a calculated one from the Alexandria database"}, "values": {"mean_charges_e": {"Ca": 1.34, "Mn": -0.01, "Ga": -0.33}, "charges_of_unlike_sites_e": {"Ga1": -0.16, "Ga2": -0.29, "Ga3": -0.44}, "mean_basin_volumes_Å3": {"Ca": 14.0, "Mn": 14.5, "Ga": 20.1}}, "ground_state": {"method": "r²SCAN", "program": "our DFT code", "energy_above_hull_meV_per_atom": 118, "magnetic_order": "antiferromagnetic"}, "run_times": {"this_property": ["Our DFT code, r²SCAN single point with Bader charges (24 atoms, 192 k-points, spin-polarised): 66 s on 16 vCPUs (AMD EPYC)."]}}